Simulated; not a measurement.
{"formula": "BeZnSi2P4", "space_group": "I-4", "property": "point defect", "of": {"defect": "Li on Be's site"}, "method": {"name": "HSE06 supercell at one k-point, with the atoms held where r²SCAN left them after a search in PBEsol, and corrected for its size", "program": "VASP 6.6.1, with our DFT code for the band gap and the permittivities, and pydefect 0.10.1 for the correction", "known_error": "Only two deep acceptors' levels were checked, which were 0.06 and 0.13 eV deeper than measured."}, "notes": ["Charges from +1 to −1 were calculated, in a supercell of 48 atoms whose images lie 9.8 Å apart. There, at one mean-value k-point, away from Γ, VASP relaxed eight defect structures with PBEsol, and then, with r²SCAN, the best at each charge that the defect held. A relaxation stops, often at its first step in the second functional, once it is predicted to gain under 4 meV more in the first or 8 meV in the second, and that gain is counted. One that runs out of steps may have up to 50 meV left. The size correction (after Kumagai and Oba) uses a static permittivity of 10.5 to 10.8 by axis.", "Only the nearest neighbours are listed, so longer bonds may be left out.", "The remaining notes are on the crystal's structure and ground state.", "The gap in r²SCAN is typically 20 to 30% too narrow, by our tests."], "caution": "Some of these results are doubtful; see the notes after them.", "structure": {"cell": {"a": 5.242, "c": 10.356}, "sites": [["Be", "2a", 0, 0, 0], ["Zn", "2c", 0, 0.5, 0.25], ["Si", "2b", 0, 0, 0.5], ["Si", "2d", 0, 0.5, 0.75], ["P", "8g", 0.2372, 0.2519, 0.8803]], "relaxed_in": "r²SCAN", "starting_structure": "a calculated one from the Open Quantum Materials Database"}, "values": {"host_band_gap_eV": 1.97, "stable_charges": [0, -1], "transition_levels": [{"charges": "0/-1", "above_valence_band_eV": null, "below_conduction_band_eV": null}]}, "ground_state": {"method": "r²SCAN", "program": "our DFT code", "energy_above_hull_meV_per_atom": 10, "magnetic_order": "none"}, "notes_on_the_results": {"notes": ["VASP then ran HSE06 on two of the defect's structures and on the perfect cell, with the atoms held. Those are the states that were stable in r²SCAN or might become so, and the hybrid hasn't tested any other charge. The valence-band top is the perfect cell's highest level, moved by r²SCAN's step from its k-point to the true top, and the gap of 2.0 eV is HSE06's by our DFT code.", "A carrier is widely spread in the hybrid. In so small a cell its exchange with itself and the size correction then make its level too deep, so that isn't settled. In our tests such acceptors came out 0.15 to 0.35 eV deeper than measured.", "As the Fermi level rises through the gap, the defect's charge goes from 0 to −1. (0/−1) isn't settled, and came out 0.28 eV above the valence-band top and 1.69 eV below the conduction-band bottom. No positive state was found to be stable in the gap.", "Counting from the valence-band top, the study from r²SCAN's energies, in the same gap, has (0/−1) shallow, about 0.069 eV from the valence-band top by a hydrogen-like model.", "At a charge of −1, it has 4 P at 2.34 Å, where Be had 4 P at 2.20 Å. At a charge of 0, with one unpaired electron and 46% of the atoms' spin on seven P, it has 4 P at 2.34 Å, where Be had 4 P at 2.20 Å.", "At a charge of 0 a carrier has a wide orbital, which in so small a cell gains up to 0.15 eV too much by exchange with itself, so it may be bound that much less."]}, "run_times": {"this_property": ["Our DFT code, r²SCAN single point (8 atoms, 75 k-points): 6 s on 4 vCPUs (AMD EPYC).", "Our DFT code, HSE06 single point with band energies (8 atoms, 75 k-points, bands at 4 k-points): 61 s on 16 vCPUs (AMD EPYC).", "Our DFT code, r²SCAN single point with band energies (8 atoms, 128 k-points, bands at 4 k-points): 9 s on 4 vCPUs (AMD EPYC).", "Our DFT code, r²SCAN DFPT Γ-point phonons, permittivity and Born charges with their ground state (8 atoms, 5×5×5 k-mesh, further k-points of its own for the field's response): 15 s on 16 vCPUs (AMD EPYC).", "pydefect, finite-size charge corrections, 8 runs: 2 to 3 s each on 4 vCPUs (AMD EPYC), summing to 19 s.", "Its runs, timed or not, include those on the perfect crystal, and the semilocal search for the defect's structures."]}}